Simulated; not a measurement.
{"formula": "CeFe2Si2", "space_group": "I4/mmm", "property": "phonon spectrum", "method": {"name": "harmonic phonons by finite displacements in r²SCAN", "program": "The DFT code for the forces and phonopy 4.13 for the interpolation, with our own scripts for the force constants and sums", "known_error": "In our tests on crystals that r²SCAN makes magnetic metals, the highest optical frequency at Γ, without any longitudinal shift, was typically 4% from the measured one and at worst 19% (12 crystals), but it gave a stable ferromagnet (hcp Co) a large imaginary mode in two programs."}, "notes": ["The force constants are from frozen waves at 10 distinct wavevectors, on a superlattice that is at least 11 Å across.", "The electrons are smeared by 0.15 eV, which weakens any anomaly that comes from the Fermi surface.", "The sums over the modes are given whether or not the crystal survives to each temperature, and leave out anharmonicity, thermal expansion, the electrons' part and the spins' part.", "The k-points can move a metal's low modes far: in our tests a denser mesh raised one by half in one metal, and made a large imaginary one real in another.", "An instability that the Fermi surface causes between the calculated wavevectors could be missed, as could a weak one to a uniform strain.", "The Debye temperature is that of a Debye spectrum with the same mean frequency, and can lie far from the usual one, which rests on the sound waves.", "The dispersion's lines are in the reciprocal axes of the conventional cell, and run from Γ up to the wave that doubles the primitive cell. A point with * is interpolated, which is least sure for the lowest branches, and can make a real mode imaginary.", "Wavevectors q are in the reciprocal axes of the conventional cell.", "The remaining notes are on the crystal's structure and ground state.", "r²SCAN leaves the 4f electron of trivalent Ce at the Fermi level, which can make an insulator a metal. A partly filled 4f shell has several states in r²SCAN, and a calculation can end in one that is up to 0.1 eV per atom above the lowest.", "r²SCAN can give a metal moments that are too large, or that the real one lacks, and can choose the wrong order."], "values": {"has_imaginary_modes": false, "highest_frequency_cm-1": 390, "optical_frequencies_at_gamma_cm-1": [136, 136, 150, 150, 153, 223, 323, 323, 325, 348, 348, 357], "frequencies_at_zone_boundary_cm-1": {"q = (0, 0, 1)": [74, 74, 122, 125, 125, 153, 153, 174, 238, 276, 333, 333, 338, 338, 390], "q = (1/2, 0, 1/2)": [109, 117, 133, 135, 137, 149, 172, 191, 207, 294, 325, 327, 336, 343, 370], "q = (1/2, 1/2, 0)": [111, 124, 128, 133, 157, 176, 179, 182, 197, 298, 313, 315, 337, 342, 377]}, "dispersion_cm-1": {"(ζ, 0, 0)": {"ζ = 0": [0, 0, 0, 136, 136, 150, 150, 153, 223, 323, 323, 325, 348, 348, 357], "ζ = 1/4*": [69, 82, 104, 141, 141, 142, 150, 161, 218, 317, 322, 325, 344, 346, 361], "ζ = 1/2": [107, 130, 133, 133, 139, 147, 164, 193, 202, 304, 316, 328, 338, 343, 371], "ζ = 3/4*": [92, 100, 113, 137, 152, 153, 154, 182, 230, 277, 326, 332, 339, 340, 384], "ζ = 1": [74, 74, 122, 125, 125, 153, 153, 174, 238, 276, 333, 333, 338, 338, 390]}, "(ζ, ζ, 0)": {"ζ = 0": [0, 0, 0, 136, 136, 150, 150, 153, 223, 323, 323, 325, 348, 348, 357], "ζ = 1/8*": [41, 48, 87, 137, 146, 146, 150, 152, 222, 317, 324, 326, 343, 349, 360], "ζ = 1/4": [80, 89, 128, 135, 148, 153, 163, 166, 215, 304, 321, 331, 331, 349, 366], "ζ = 3/8*": [111, 115, 120, 127, 162, 164, 175, 187, 200, 297, 317, 318, 335, 345, 374], "ζ = 1/2": [111, 124, 128, 133, 157, 176, 179, 182, 197, 298, 313, 315, 337, 342, 377]}, "(0, 0, ζ)": {"ζ = 0": [0, 0, 0, 136, 136, 150, 150, 153, 223, 323, 323, 325, 348, 348, 357], "ζ = 1/4*": [26, 26, 44, 136, 136, 151, 151, 157, 226, 316, 324, 324, 347, 347, 365], "ζ = 1/2": [49, 49, 83, 133, 133, 153, 153, 164, 233, 298, 327, 327, 345, 345, 378], "ζ = 3/4*": [67, 67, 111, 128, 128, 153, 153, 171, 237, 283, 330, 330, 341, 341, 387], "ζ = 1": [74, 74, 122, 125, 125, 153, 153, 174, 238, 276, 333, 333, 338, 338, 390]}}, "density_of_states": {"bin_width_cm-1": 20, "percent_of_modes": [0, 0, 1, 2, 4, 7, 12, 14, 9, 4, 4, 2, 0, 0, 4, 6, 16, 7, 6, 1]}, "mean_frequency_cm-1": 221, "mean_frequency_by_element_cm-1": {"Ce": 127, "Fe": 187, "Si": 301}, "debye_temperature_of_the_mean_frequency_K": 423, "widest_gap_cm-1": 36, "branch_groups": [{"branches": 9, "range_cm-1": [0, 239], "kinetic_energy_percent": {"Fe": 56, "Ce": 33, "Si": 11}}, {"branches": 5, "range_cm-1": [275, 349], "kinetic_energy_percent": {"Si": 83, "Fe": 16}}, {"branches": 1, "range_cm-1": [357, 390], "kinetic_energy_percent": {"Si": 88, "Fe": 11}}], "zero_point_energy_meV_per_atom": 41.0, "vibrational_free_energy_meV_per_atom": {"50 K": 41, "100 K": 38, "200 K": 24, "298 K": 1, "600 K": -114, "1000 K": -324}, "vibrational_entropy_J_per_K_mol_atoms": {"50 K": 1.8, "100 K": 7.5, "200 K": 18.9, "298 K": 27.4, "600 K": 43.9, "1000 K": 56.4}, "isochoric_heat_capacity_J_per_K_mol_atoms": {"50 K": 4.6, "100 K": 12.4, "200 K": 19.9, "298 K": 22.4, "600 K": 24.3, "1000 K": 24.7}, "isochoric_specific_heat_at_298_K_J_per_g_K": 0.364, "mean_on_site_force_constant_N_per_m": {"Ce": 145, "Fe": 131, "Si": 160}, "rms_displacement_along_one_axis_at_298_K_Å": {"Ce": 0.067, "Fe": 0.077, "Si": 0.074}, "rms_displacement_along_one_axis_at_0_K_Å": {"Ce": 0.032, "Fe": 0.043, "Si": 0.048}, "rms_displacement_by_axis_at_298_K_Å": {"Ce": {"c": 0.071, "perpendicular to c": 0.064}, "Fe": {"c": 0.067, "perpendicular to c": 0.082}, "Si": {"c": 0.076, "perpendicular to c": 0.074}}}, "structure": {"cell": {"a": 3.941, "c": 10.59}, "sites": [["Ce", "2a", 0, 0, 0], ["Fe", "4d", 0, 0.5, 0.25], ["Si", "4e", 0, 0, 0.3832]], "relaxed_in": "r²SCAN", "starting_structure": "a calculated one from the Materials Project"}, "ground_state": {"method": "r²SCAN", "program": "dft", "energy_above_hull_meV_per_atom": 0, "magnetic_order": "ferromagnetic"}, "notes_on_the_results": {"notes": ["The zone's boundary is listed only where a wave doubles the cell. The softest mode there has 64% of its kinetic energy on Ce, 20% on Fe and 16% on Si, and moves the atoms mostly perpendicular to c. Ce moves furthest.", "The forces are those of its calculated ferromagnetic order at 0 K."]}, "run_times": {"this_property": ["r²SCAN single point (5 atoms, 2,048 k-points, spin-polarised): 3.4 min on 4 vCPUs (Intel Xeon).", "r²SCAN single point, 35 runs (spin-polarised): from 3.7 min (5 atoms, 2,048 k-points) to 84 min (20 atoms, 512 k-points) on 16 vCPUs, summing to 14 h.", "phonopy, phonon spectrum and thermal properties from given force constants (5 atoms): 2 s on 4 vCPUs (AMD EPYC).", "phonopy, phonon density of states from given force constants (5 atoms): 1 s on 4 vCPUs (AMD EPYC).", "phonopy, phonon dispersion from given force constants (5 atoms): 1 s on 4 vCPUs (AMD EPYC).", "Together these used 221 vCPU-hours."]}}